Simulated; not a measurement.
{"formula": "Nb", "space_group": "Im-3m", "property": "relaxed structure and ground state", "method": {"name": "optB88-vdW", "program": "VASP 6.6.1", "in_general": "The crystal is relaxed with density functional theory in VASP, a plane-wave PAW code, using optB88-vdW, a nonlocal van der Waals functional, with spin. DFT starts from a learned potential's guess (PET-MAD or PET-OMat) where that lies near the starting structure, and from the starting structure too where the guess goes far. A few collinear magnetic orders are tried wherever a moment survives, and the relaxation keeps the starting symmetry unless such an order lowers it. All this is at 0 K, for perfectly ordered crystals, without zero-point energy, spin–orbit coupling or a Hubbard U. VASP gives the energies, forces and stresses, and our own optimiser moves the atoms and the cell, with the stress corrected for the finite cutoff."}, "structure": {"cell": {"a": 3.305}, "sites": [["Nb", "2a", 0, 0, 0]], "relaxed_in": "optB88-vdW", "starting_structure": "a measured one from the Crystallography Open Database", "before_relaxation": {"space_group": "Im-3m", "cell": {"a": 3.306}, "sites": [["Nb", "2a", 0, 0, 0]]}}, "values": {"volume_Å3_per_atom": 18.05, "density_g_per_cm3": 8.55, "formation_energy_eV_per_atom": 0.0, "band_gap_eV": 0.0, "magnetic_order": "none"}, "measured": ["Measured at an unlisted temperature: a = 3.300 Å (Wyckoff, Crystal Structures, volume 1, 1963; COD 9008546). The relaxed volume is 0.5% larger.", "The calculation began from the structure of COD 1539041 (Roberge, Journal of the Less-Common Metals 40, 161, 1975)."], "notes_on_the_results": {"notes": ["Relaxed Nb: space group Im-3m, 1 atom in the primitive cell, 18.05 Å³ per atom, 8.55 g/cm³", "Neighbours: Nb has 14 Nb (8 at 2.86 and 6 at 3.31 Å).", "Formation energy: 0.000 eV per atom, from bcc Nb (space group Im-3m).", "Magnetism: no moments. No lower state came from starting with parallel or opposed spins. The first, coarse run had moments, which died in the relaxation.", "Band gap (optB88-vdW): none, so it is a metal. The density of states at the Fermi level, averaged over about 0.1 eV, is 1.57 per eV per atom."]}, "run_times": {"this_calculation": ["VASP, optB88-vdW single point, 6 runs (light settings): from 10 s (1 atom, 2,048 k-points) to 26 s (2 atoms, 1,024 k-points, spin-polarised) on 16 vCPUs, summing to 1.9 min.", "The learned potential PET-OMat, finite-difference Hessian to precondition DFT's relaxation, 3 runs (1 atom): 10 to 12 s each on 4 vCPUs (AMD EPYC), summing to 32 s.", "VASP, optB88-vdW relaxation, 3 runs (1 atom, 3 steps): from 41 s (19×19×19 k-mesh) to 50 s (14×14×14 k-mesh, spin-polarised) on 16 vCPUs (Intel Xeon), summing to 2.3 min.", "VASP, optB88-vdW single point with band energies (1 atom, 14×14×14 k-mesh, bands at 198 k-points): 21 s on 16 vCPUs (AMD EPYC).", "Together these used 75 vCPU-minutes."]}}